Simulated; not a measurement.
{"formula": "Y4SnC2S", "space_group": "P-6m2", "property": "plasma frequency and Fermi velocity", "method": {"name": "r²SCAN", "program": "The DFT code and BoltzTraP2 26.3.1", "known_error": "In our tests on 28 metals, its plasma frequencies missed the measured ones by 13% in the median and were mostly too high, most of all in the magnets Fe and FeSn, at 1.7 and 2.6 times the measured."}, "notes": ["BoltzTraP2 interpolated the bands from 600 irreducible k-points. The sums over the Fermi surface are at 300 K, without spin–orbit coupling. The plasma frequency is Drude's, unscreened. All electrons are taken to have one mean free path λ, which isn't calculated. Correlations that make electrons heavier are left out."], "caution": "Some of these results are doubtful; see the notes after them.", "structure": {"cell": {"a": 3.675, "c": 14.311}, "sites": [["Y", "2g", 0, 0, 0.3681], ["Y", "2h", "1/3", "2/3", 0.1809], ["Sn", "1a", 0, 0, 0], ["C", "2i", "2/3", "1/3", 0.2732], ["S", "1d", "1/3", "2/3", 0.5]], "relaxed_in": "r²SCAN", "starting_structure": "a calculated one from the Open Quantum Materials Database"}, "values": {"plasma_frequency_eV": 3.26, "rms_fermi_velocity_1e5_m_per_s": 7.03, "resistivity_times_mean_free_path_1e-16_ohm_m2": 39.4, "lowest_plasma_frequency_eV": 0.19, "highest_plasma_frequency_eV": 3.99, "resistivity_times_mean_free_path_along_best_axis_1e-16_ohm_m2": 26.4, "resistivity_times_mean_free_path_along_worst_axis_1e-16_ohm_m2": null}, "ground_state": {"method": "r²SCAN", "program": "dft", "energy_above_hull_meV_per_atom": 54, "magnetic_order": "none"}, "notes_on_the_results": {"notes": ["The plasma frequency is 3.99 eV in the ab plane and 0.19 along c, with a root mean square of 3.26. On their own k-mesh, these sums have 0.17 states per eV and atom at the Fermi level.", "The resistivity times λ is 26.4 × 10⁻¹⁶ Ω m² in the ab plane and 2900 along c, with a harmonic mean of 39.4. A product of over 999 isn't given as a value, since it is only rough, and the k-mesh's noise can make it far too low.", "A plasma frequency under 0.2 eV may be mostly the k-mesh's noise."]}, "run_times": {"this_property": ["r²SCAN single point with band energies, 2 runs (8 atoms, 363 k-points): 28 s (bands at 111 k-points) and 29 s (bands at 63 k-points) on 4 vCPUs (Intel Xeon).", "r²SCAN single point with band energies, 5 runs (8 atoms, 363 k-points): from 7 s (bands at 320 k-points) to 19 s (bands at 260 k-points) on 16 vCPUs, summing to 50 s.", "BoltzTraP2, band interpolation and Boltzmann transport, 4 runs (8 atoms, 3 bands): from 5 s (111 irreducible k-points) to 8 s (600 irreducible k-points) on 4 vCPUs (AMD EPYC), summing to 25 s.", "Together these used 19 vCPU-minutes."]}}